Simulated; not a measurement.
{"formula": "CsRbIn2I8", "space_group": "R-3", "property": "Bader charges", "method": {"name": "r²SCAN+rVV10, with Bader's analysis of the density", "program": "our DFT code", "known_error": "In our tests on over 100 crystals, our DFT code's and VASP's mean charges of an element differed by 0.01 e in the median, and by about 0.3 e at most, in perchlorates, where our DFT code's match a calculation with all the electrons."}, "notes": ["A Bader charge is not an oxidation state: in a salt it's usually smaller, and in an alloy it also counts how the atoms share the space.", "Our own script averages the atoms' charges, and gives any maximum of the density on a bond between two like atoms of a non-metal or metalloid to those atoms.", "The values leave out spin–orbit coupling.", "The remaining notes are on the crystal's structure and ground state.", "The gap of a halide in r²SCAN+rVV10 is typically 25 to 35% too narrow, by our tests.", "With spin–orbit coupling a gap in r²SCAN+rVV10 is usually too narrow, so it needn't be nearer the real one than the gap without."], "values": {"mean_charges_e": {"Cs": 0.86, "Rb": 0.84, "In": 1.15, "I": -0.5}, "mean_basin_volumes_Å3": {"Cs": 44.5, "Rb": 31.4, "In": 21.7, "I": 56.2}}, "structure": {"cell": {"a": 7.852, "c": 32.203}, "sites": [["Cs", "3a", 0, 0, 0], ["Rb", "3b", 0, 0, 0.5], ["In", "6c", 0, 0, 0.2577], ["I", "6c", 0, 0, 0.3421], ["I", "18f", 0.0223, 0.3962, 0.5629]], "relaxed_in": "r²SCAN+rVV10", "starting_structure": "a calculated one from the Alexandria database"}, "ground_state": {"method": "r²SCAN+rVV10", "program": "our DFT code", "energy_above_hull_meV_per_atom": 18, "magnetic_order": "none"}, "run_times": {"this_property": ["Our DFT code, r²SCAN+rVV10 single point with Bader charges (12 atoms, 81 k-points): 19 s on 16 vCPUs (Intel Xeon)."]}}